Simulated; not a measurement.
{"formula": "CePrBr5", "space_group": "P2_1/m", "property": "magnetic ground state among collinear orders", "method": {"name": "r²SCAN+rVV10", "program": "our DFT code", "known_error": "On compounds of Ce, Yb and the actinides in our tests, it told rightly whether a magnet has a net moment or is an antiferromagnet in 29 of 41, and gave moments to 30 of 43 that have no magnetic order. Its competing phases and elements may have used any of our builds. Put on one zero, their energies agreed within 0.13 meV per atom in nine of ten, but about one magnetic run in fifty ended in another state."}, "notes": ["The moments are spins alone, and a site's is that within a sphere whose radius is about 0.4 of its atom's shortest bond.", "Pr is calculated as trivalent, with its 4f electrons held in the core, so their moment and levels are left out. Its PAW file is pslibrary's, regenerated with an added f projector that was set by agreement with VASP.", "r²SCAN leaves the 4f electron of trivalent Ce at the Fermi level, which can make an insulator a metal. A partly filled 4f shell has several states in r²SCAN, and a calculation can end in one that is up to 0.1 eV per atom above the lowest.", "Beside the open 4f shell of trivalent Ce, Eu or Yb, the gap in r²SCAN+rVV10 usually opens at the 4f levels, and was 4 to 8 times too narrow in our tests on five oxides.", "The moment on Ce is the spin alone, without the orbital moment, which opposes the spin and is usually larger."], "caution": "Some of these results are doubtful; see the notes after them.", "structure": {"cell": {"a": 7.771, "b": 4.22, "c": 13.369, "beta": 88.79}, "sites": [["Ce", "2e", 0.07, 0.25, 0.158], ["Pr", "2e", 0.5732, 0.25, 0.6613], ["Br", "2e", 0.1729, 0.25, 0.7687], ["Br", "2e", 0.1512, 0.25, 0.3807], ["Br", "2e", 0.4566, 0.25, 0.1774], ["Br", "2e", 0.6515, 0.25, 0.4315], ["Br", "2e", 0.8046, 0.25, 0.9885]], "relaxed_in": "r²SCAN+rVV10", "starting_structure": "a calculated one from the Alexandria database"}, "values": {"magnetic_order_without_the_4f_moments_of_Pr": "ferromagnetic", "kind_of_order_is_decided_in_this_method": false, "net_moment_without_the_4f_moments_of_Pr_μB_per_formula_unit": 2.0, "magnetisation_without_the_4f_moments_of_Pr_T": 0.11, "site_moments_without_the_4f_moments_of_Pr_μB": {"Ce": 1.26, "Pr": 0.14}, "list_of_orders": [{"order": "spins opposed in none of the Ce–Ce pairs at 4.22 Å, none at 4.87 Å, half at 7.77 Å and none at 9.42 Å", "energy_meV_per_magnetic_atom": -1.0}, {"order": "parallel spins", "energy_meV_per_magnetic_atom": 0}, {"order": "spins opposed in none of the Ce–Ce pairs at 4.22 Å, all at 4.87 Å, all at 7.77 Å and none at 9.42 Å", "energy_meV_per_magnetic_atom": 34}, {"order": "spins opposed in none of the Ce–Ce pairs at 4.22 Å, all at 4.87 Å, all at 7.77 Å and all at 9.42 Å", "energy_meV_per_magnetic_atom": 34}, {"order": "spins opposed in all of the Ce–Ce pairs at 4.22 Å, half at 4.87 Å, none at 7.77 Å and half at 9.42 Å", "energy_meV_per_magnetic_atom": 43}]}, "ground_state": {"method": "r²SCAN+rVV10", "program": "our DFT code", "energy_above_hull_meV_per_atom": 1}, "notes_on_the_results": {"notes": ["By their coarse meshes of k-points, the list's energies can be several meV off.", "The crystal's strongest bonds, judged by their lengths, formed layers before its relaxation, and now form a three-dimensional network.", "The magnetic order is undecided, since the states that were compared may fill their orbitals differently. The values are for the one that ends lowest.", "This is the lowest state found from 17 collinear starts. The list's distances and energies, per Ce, are from rougher runs with fewer k-points, on the structure relaxed from parallel spins. With the two compared states relaxed and with the full k-points, the best other state (spins opposed in none of the pairs at 4.22 Å, all at 4.87 Å, all at 7.77 Å and none at 9.42 Å) lies 30 meV per Ce higher. The list leaves out further states, from +35 up.", "In our runs on such 4f spins, the parallel order and the best opposed one mostly lie within a few meV, so a difference this large probably comes from another filling of the 4f orbitals. So the order is in doubt."]}}